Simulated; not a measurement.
{"material": "amorphous Ge₃₈Ga₃₀Te₃₂", "nominal_atomic_percent": {"Ga": 30.0, "Ge": 38.0, "Te": 32.0}, "how_its_cells_were_made": "A learned potential (a NEP) cooled 6 melts of about 100 atoms (starting temperature 1200 K) at 0.7 K/ps, under 0.3 GPa, and another, PET-MAD, annealed them. VASP, in r²SCAN+rVV10 without spin, then relaxed each glass's atoms and volume at 0 K. The melts were cooled under a load, which was chosen to bring six trial glasses near their measured densities. So fast a quench leaves more disorder than a real glass has, and the composition may really crystallise or unmix.", "cell": "Number 3 of 6. One cell's values scatter about the glass's.", "atoms_in_the_cell": {"Ga": 30, "Ge": 38, "Te": 32}, "structure": {"method": "A learned potential's quench, last relaxed in r²SCAN+rVV10 by our DFT code.", "cubic_cell_side_angstrom": 13.982, "positions_angstrom": {"Ga": [[13.54, 2.47, 4.52], [3.45, 3.55, 8.67], [7.35, 10.62, 8.85], [2.1, 6.35, 0.74], [6.73, 13.4, 5.98], [12.89, 8.03, 12.4], [7.61, 0.24, 12.23], [5.88, 10.81, 13.01], [9.11, 13.08, 1.76], [10.38, 13.67, 9.47], [1.05, 10.42, 12.26], [0.89, 1.88, 12.74], [6.02, 6.17, 8.99], [11.21, 5.8, 3.94], [0.78, 8.22, 8.78], [11.5, 11.84, 5.73], [11.84, 2.14, 0.58], [11.82, 2.14, 6.24], [7.37, 6.66, 1.88], [7.86, 4.56, 12.38], [1.54, 9.48, 1.64], [10.63, 9.36, 3.05], [11.57, 9.43, 6.43], [13.83, 0.25, 9.82], [6.67, 10.61, 2.99], [7.0, 5.79, 4.16], [4.29, 12.38, 11.82], [0.52, 7.01, 4.08], [4.7, 5.07, 3.65], [3.15, 12.7, 1.96]], "Ge": [[3.48, 13.77, 7.81], [6.57, 9.44, 5.15], [6.43, 6.22, 13.59], [11.24, 5.66, 9.67], [3.48, 11.87, 9.5], [11.54, 11.43, 10.01], [13.47, 4.84, 3.75], [1.54, 10.41, 9.8], [6.72, 4.22, 10.3], [0.52, 4.65, 1.53], [8.9, 8.82, 9.18], [1.34, 8.07, 13.06], [1.39, 2.33, 1.18], [9.83, 5.83, 11.73], [3.16, 1.27, 2.52], [4.98, 10.03, 8.83], [6.48, 2.89, 6.71], [13.75, 11.94, 9.12], [1.89, 1.89, 7.7], [7.99, 7.0, 7.87], [12.43, 3.55, 9.99], [2.94, 7.08, 11.35], [9.74, 5.31, 7.76], [4.99, 8.0, 10.28], [5.23, 2.34, 10.0], [10.41, 7.9, 4.97], [8.91, 2.29, 12.53], [11.36, 6.39, 13.56], [12.62, 4.38, 0.01], [10.85, 1.79, 10.94], [5.83, 0.74, 8.1], [12.63, 7.67, 9.94], [11.21, 9.33, 8.85], [13.29, 2.05, 8.23], [10.43, 4.16, 5.67], [8.03, 7.52, 5.5], [2.05, 11.04, 5.87], [6.34, 8.39, 12.31]], "Te": [[2.21, 2.35, 4.87], [13.92, 12.8, 6.6], [9.81, 5.53, 1.62], [13.42, 0.93, 2.27], [13.05, 8.33, 2.14], [8.45, 3.14, 8.61], [8.13, 3.35, 4.58], [12.54, 0.43, 12.52], [3.1, 7.27, 3.07], [12.31, 10.71, 12.54], [7.69, 13.15, 9.75], [11.23, 11.97, 2.91], [1.88, 5.73, 9.27], [4.82, 5.01, 6.87], [6.93, 13.27, 3.18], [5.16, 2.88, 2.15], [4.39, 8.92, 6.51], [4.6, 10.48, 1.4], [2.15, 1.2, 10.57], [4.12, 12.99, 5.4], [9.35, 1.73, 1.18], [2.07, 12.62, 13.39], [5.1, 0.93, 12.37], [8.37, 12.0, 13.37], [3.97, 5.23, 13.08], [10.21, 0.06, 6.73], [0.14, 4.3, 11.88], [8.96, 8.4, 11.76], [8.4, 9.17, 1.54], [1.15, 11.65, 3.33], [0.24, 8.7, 6.15], [8.12, 11.14, 6.36]]}}, "density": {"method": "The volume that VASP's r²SCAN+rVV10 gave after the learned potential's quench.", "known_error": "It was about 4% under the measured density in 32 chalcogenide glasses and films.", "g_per_cm3": 5.43}, "thermal_conductivity": {"method": "Calculated by the harmonic theory of Allen and Feldman, in r²SCAN+rVV10 without spin, by our plane-wave PAW DFT code. That relaxed the cell's atoms again at its volume, to 0.003 eV/Å, and found its force constants by perturbation theory, at 420 eV and Γ. They were interpolated to 4×4×4 wavevectors. The long-ranged forces of the Born charges are left out in this cell, where the filled and empty levels at that k-point, which may be a defect's, lie within 0.5 eV, and the levels there are smeared by 0.05 eV. A mode's diffusivity sums its couplings to the others by the heat flux, and we gave that sum's delta function a Gaussian's standard deviation of 0.44 meV, which is four spacings of the lower half of the modes. The modes have Bose–Einstein statistics, and the structure is frozen at every temperature. Anharmonicity, the long free paths of sound waves, any electrons' heat and a film's interfaces are left out.", "known_error": "It usually reads low, and it failed its check on changes. For about 35 chalcogenide glasses and films at room temperature, it gave a median of about 0.75 of the measured value, and 0.6 to 1.15 for eight in ten. Most bulk selenides read about 0.7, as did Ge₂Sb₂Te₅, the best-measured film, while one laboratory's films and two Te-rich glasses mostly read high. It followed the changes among bulk Ge–Ga–Se glasses, but among like tellurides it did worse than assuming none. Other temperatures are unchecked, and many such glasses soften or crystallise below 600 K.", "at_300_k_w_per_m_k": 0.221, "along_x_y_and_z_at_300_k_w_per_m_k": [0.215, 0.233, 0.214], "by_temperature_w_per_m_k": {"100 K": 0.194, "150 K": 0.21, "200 K": 0.216, "250 K": 0.219, "300 K": 0.221, "400 K": 0.223, "500 K": 0.224, "600 K": 0.224}}, "run_times": ["r²SCAN+rVV10 relaxation, perturbation theory and Allen–Feldman sums in our DFT code (100 atoms): 3,737 s on 16 vCPUs (AMD EPYC)."]}